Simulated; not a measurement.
{"formula": "AgAl5", "space_group": "P4/mmm", "property": "plasma frequency and Fermi velocity", "method": {"name": "r²SCAN", "program": "The DFT code and BoltzTraP2 26.3.1", "known_error": "In our tests on 28 metals, its plasma frequencies missed the measured ones by 13% in the median and were mostly too high, most of all in the magnets Fe and FeSn, at 1.7 and 2.6 times the measured."}, "notes": ["BoltzTraP2 interpolated the bands from 3456 irreducible k-points. The sums over the Fermi surface are at 300 K, without spin–orbit coupling. The plasma frequency is Drude's, unscreened. All electrons are taken to have one mean free path λ, which isn't calculated. Correlations that make electrons heavier are left out."], "caution": "The crystal's structure or ground state is in some doubt; see the notes after the results.", "values": {"plasma_frequency_eV": 9.46, "rms_fermi_velocity_1e5_m_per_s": 12.6, "resistivity_times_mean_free_path_1e-16_ohm_m2": 7.26, "lowest_plasma_frequency_eV": 7.43, "highest_plasma_frequency_eV": 10.32, "resistivity_times_mean_free_path_along_best_axis_1e-16_ohm_m2": 6.24, "resistivity_times_mean_free_path_along_worst_axis_1e-16_ohm_m2": 10.8}, "structure": {"cell": {"a": 2.868, "c": 11.779}, "sites": [["Ag", "1a", 0, 0, 0], ["Al", "1d", 0.5, 0.5, 0.5], ["Al", "2g", 0, 0, 0.3348], ["Al", "2h", 0.5, 0.5, 0.1686]], "relaxed_in": "r²SCAN", "starting_structure": "a calculated one from the Alexandria database"}, "ground_state": {"method": "r²SCAN", "program": "dft", "energy_above_hull_meV_per_atom": 28, "magnetic_order": "none"}, "notes_on_the_results": {"notes": ["The plasma frequency is 10.32 eV in the ab plane and 7.43 along c, with a root mean square of 9.46. On their own k-mesh, these sums have 0.35 states per eV and atom at the Fermi level.", "The resistivity times λ is 6.24 × 10⁻¹⁶ Ω m² in the ab plane and 10.8 along c, with a harmonic mean of 7.26.", "The remaining notes are on the crystal's structure and ground state.", "Another structure of this formula, one from Alexandria in space group P-3m1, lies 12 meV per atom below the crystal."]}, "run_times": {"this_property": ["r²SCAN single point with band energies, 6 runs (6 atoms, 484 k-points): from 18 s to 35 s (both of those: bands at 320 k-points) on 4 vCPUs (Intel Xeon), summing to 2.6 min.", "r²SCAN single point with band energies, 4 runs (6 atoms, 484 k-points): from 6 s (bands at 507 k-points) to 18 s (bands at 1,728 k-points) on 16 vCPUs (Intel Xeon), summing to 51 s.", "BoltzTraP2, band interpolation and Boltzmann transport, 4 runs (6 atoms): from 9 s (6 bands, 90 irreducible k-points) to 16 s (8 bands, 1,309 irreducible k-points) on 4 vCPUs (AMD EPYC), summing to 45 s.", "BoltzTraP2, band interpolation and Boltzmann transport (6 atoms, 8 bands, 3,456 irreducible k-points): 69 s on 32 vCPUs (AMD EPYC).", "Together these used 64 vCPU-minutes."]}}